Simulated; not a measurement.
{"formula": "Ba4B2ON4", "space_group": "Cmce", "property": "Bader charges", "method": {"name": "r²SCAN, with Bader's analysis of the density", "program": "our DFT code", "known_error": "In our tests on over 100 crystals, our DFT code's and VASP's mean charges of an element differed by 0.01 e in the median, and by about 0.3 e at most, in perchlorates, where our DFT code's match a calculation with all the electrons."}, "notes": ["Sites are numbered by element in the order of the structure's list, and are given only where an element's atoms differ by 0.05 e or more.", "A Bader charge is not an oxidation state: in a salt it's usually smaller, and in an alloy it also counts how the atoms share the space.", "Our own script averages the atoms' charges, and gives any maximum of the density on a bond between two like atoms of a non-metal or metalloid to those atoms.", "The remaining notes are on the crystal's structure and ground state.", "The gap in r²SCAN is typically 20 to 30% too narrow, by our tests."], "structure": {"cell": {"a": 15.812, "b": 7.295, "c": 7.323}, "sites": [["Ba", "8d", 0.1741, 0, 0], ["Ba", "8f", 0, 0.1937, 0.3064], ["B", "8d", 0.3623, 0, 0], ["O", "4a", 0, 0, 0], ["N", "16g", 0.1342, 0.1299, 0.6289]], "relaxed_in": "r²SCAN", "starting_structure": "a measured one from the Crystallography Open Database"}, "values": {"mean_charges_e": {"Ba": 1.49, "B": 2.05, "O": -1.46, "N": -2.15}, "charges_of_unlike_sites_e": {"Ba1": 1.52, "Ba2": 1.46}, "mean_basin_volumes_Å3": {"Ba": 25.2, "B": 3.4, "O": 14.9, "N": 22.2}}, "ground_state": {"method": "r²SCAN", "program": "our DFT code", "energy_above_hull_meV_per_atom": 0, "magnetic_order": "none"}, "run_times": {"this_property": ["Our DFT code, r²SCAN single point with Bader charges (22 atoms, 90 k-points): 42 s on 4 vCPUs (AMD EPYC)."]}}